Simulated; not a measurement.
{"formula": "Ba2ScAlO5", "space_group": "Cm", "property": "electric field gradients and quadrupole couplings", "method": {"name": "r²SCAN", "program": "dft", "known_error": "In our tests on 74 crystals, 83 quadrupole couplings of various elements lay typically 10% from the measured ones, and within 25% four times in five, though small ones can be far off."}, "notes": ["The gradients are for atoms at rest. Vzz is the tensor's principal value of largest size. A coupling is the size of eQVzz/h, for the isotope's tabulated quadrupole moment Q (Stone, IAEA, INDC(NDS)-0833, 2021). A site's number counts its element's sites in the structure's order.", "The remaining notes are on the crystal's structure and ground state.", "The gap in r²SCAN is typically 20 to 30% too narrow, by our tests."], "caution": "Some of these results are doubtful; see the notes after them.", "values": {"sites": {"Ba1": {"Vzz_1e21_V_per_m2": 20.1, "asymmetry": 0.07, "isotope": "137Ba", "quadrupole_coupling_size_MHz": 115, "highest_NQR_line_MHz": 57.5}, "Ba2": {"Vzz_1e21_V_per_m2": 20.3, "asymmetry": 0.1, "isotope": "137Ba", "quadrupole_coupling_size_MHz": 116, "highest_NQR_line_MHz": 58.0}, "Ba3": {"Vzz_1e21_V_per_m2": 17.3, "asymmetry": 0.1, "isotope": "137Ba", "quadrupole_coupling_size_MHz": 98.5, "highest_NQR_line_MHz": 49.3}, "Ba4": {"Vzz_1e21_V_per_m2": -22.0, "asymmetry": 0.62, "isotope": "137Ba", "quadrupole_coupling_size_MHz": 126, "highest_NQR_line_MHz": 66.9}, "Ba5": {"Vzz_1e21_V_per_m2": 15.1, "asymmetry": 0.09, "isotope": "137Ba", "quadrupole_coupling_size_MHz": 86.1, "highest_NQR_line_MHz": 43.1}, "Ba6": {"Vzz_1e21_V_per_m2": 14.6, "asymmetry": 0.01, "isotope": "137Ba", "quadrupole_coupling_size_MHz": 83.6, "highest_NQR_line_MHz": 41.8}, "Sc1": {"Vzz_1e21_V_per_m2": -4.18, "asymmetry": 0.45, "isotope": "45Sc", "quadrupole_coupling_size_MHz": 22.3, "highest_NQR_line_MHz": 4.67}, "Sc2": {"Vzz_1e21_V_per_m2": 2.0, "asymmetry": 0.12, "isotope": "45Sc", "quadrupole_coupling_size_MHz": 10.6, "highest_NQR_line_MHz": 2.27}, "Sc3": {"Vzz_1e21_V_per_m2": -1.51, "asymmetry": 0.71, "isotope": "45Sc", "quadrupole_coupling_size_MHz": 8.01, "highest_NQR_line_MHz": 1.63}, "Al1": {"Vzz_1e21_V_per_m2": 1.27, "asymmetry": 0.25, "Vzz_axis": "at 13° to its shortest bond (to O)", "isotope": "27Al", "quadrupole_coupling_size_MHz": 4.51, "highest_NQR_line_MHz": 1.34}, "Al2": {"Vzz_1e21_V_per_m2": 1.07, "asymmetry": 0.33, "Vzz_axis": "at 13° to its shortest bond (to O)", "isotope": "27Al", "quadrupole_coupling_size_MHz": 3.8, "highest_NQR_line_MHz": 1.12}, "Al3": {"Vzz_1e21_V_per_m2": 1.18, "asymmetry": 0.27, "Vzz_axis": "at 58° to its shortest bond (to O)", "isotope": "27Al", "quadrupole_coupling_size_MHz": 4.17, "highest_NQR_line_MHz": 1.23}, "O1": {"Vzz_1e21_V_per_m2": 2.16, "asymmetry": 0.16, "isotope": "17O", "quadrupole_coupling_size_MHz": 1.34, "highest_NQR_line_MHz": 0.399}, "O2": {"Vzz_1e21_V_per_m2": -3.77, "asymmetry": 0.31, "isotope": "17O", "quadrupole_coupling_size_MHz": 2.33, "highest_NQR_line_MHz": 0.687}, "O3": {"Vzz_1e21_V_per_m2": 1.26, "asymmetry": 0.16, "isotope": "17O", "quadrupole_coupling_size_MHz": 0.777, "highest_NQR_line_MHz": 0.232}, "O4": {"Vzz_1e21_V_per_m2": 1.1, "asymmetry": 0.27, "isotope": "17O", "quadrupole_coupling_size_MHz": 0.683, "highest_NQR_line_MHz": 0.202}, "O5": {"Vzz_1e21_V_per_m2": -2.59, "asymmetry": 0.99, "isotope": "17O", "quadrupole_coupling_size_MHz": 1.6, "highest_NQR_line_MHz": 0.424}, "O6": {"Vzz_1e21_V_per_m2": -3.96, "asymmetry": 0.99, "isotope": "17O", "quadrupole_coupling_size_MHz": 2.45, "highest_NQR_line_MHz": 0.649}, "O7": {"Vzz_1e21_V_per_m2": -2.77, "asymmetry": 0.84, "isotope": "17O", "quadrupole_coupling_size_MHz": 1.71, "highest_NQR_line_MHz": 0.465}, "O8": {"Vzz_1e21_V_per_m2": -2.73, "asymmetry": 0.88, "isotope": "17O", "quadrupole_coupling_size_MHz": 1.69, "highest_NQR_line_MHz": 0.455}, "O9": {"Vzz_1e21_V_per_m2": -1.23, "asymmetry": 0.82, "isotope": "17O", "quadrupole_coupling_size_MHz": 0.759, "highest_NQR_line_MHz": 0.207}, "O10": {"Vzz_1e21_V_per_m2": -2.08, "asymmetry": 0.68, "isotope": "17O", "quadrupole_coupling_size_MHz": 1.29, "highest_NQR_line_MHz": 0.359}}}, "structure": {"cell": {"a": 10.069, "b": 5.774, "c": 14.472, "beta": 90.61}, "sites": [["Ba", "2a", 0, 0, 0], ["Ba", "2a", 0.0024, 0, 0.2993], ["Ba", "2a", 0.3193, 0, 0.1497], ["Ba", "2a", 0.3504, 0, 0.658], ["Ba", "2a", 0.667, 0, 0.8343], ["Ba", "2a", 0.6768, 0, 0.4601], ["Sc", "2a", 0.008, 0, 0.5373], ["Sc", "2a", 0.3309, 0, 0.9075], ["Sc", "2a", 0.3377, 0, 0.3909], ["Al", "2a", 0.6447, 0, 0.0516], ["Al", "2a", 0.647, 0, 0.2439], ["Al", "2a", 0.9906, 0, 0.7732], ["O", "2a", 0.1653, 0, 0.7881], ["O", "2a", 0.1976, 0, 0.5095], ["O", "2a", 0.489, 0, 0.9925], ["O", "2a", 0.4933, 0, 0.3026], ["O", "2a", 0.9226, 0, 0.6606], ["O", "4b", 0.1182, 0.2871, 0.1475], ["O", "4b", 0.2372, 0.2665, 0.9845], ["O", "4b", 0.242, 0.2673, 0.311], ["O", "4b", 0.4252, 0.2499, 0.8236], ["O", "4b", 0.4386, 0.2415, 0.4714]], "relaxed_in": "r²SCAN", "starting_structure": "a calculated one from the Alexandria database"}, "ground_state": {"method": "r²SCAN", "program": "dft", "energy_above_hull_meV_per_atom": 71, "magnetic_order": "none"}, "notes_on_the_results": {"notes": ["By Löwdin's projections, Al1's p orbital along the axis of Vzz holds 0.43 electrons, and the two across it 0.46 each on average; Al2's p orbital along the axis of Vzz holds 0.43 electrons, and the two across it 0.46 each on average; Al3's p orbital along the axis of Vzz holds 0.45 electrons, and the two across it 0.46 each on average. These counts move charge from anions to cations, so they compare only between sites with like neighbours, and to about 0.03 electron. In our tests an imbalance of under 0.2 electron followed the gradient poorly.", "Where the asymmetry is near 1, Vzz's sign and axis say little."]}, "run_times": {"this_property": ["r²SCAN single point with electric field gradients (27 atoms, 120 k-points): 28 s on 16 vCPUs (AMD EPYC).", "r²SCAN single point (27 atoms, 120 k-points): 31 s on 16 vCPUs (AMD EPYC).", "Together these used 16 vCPU-minutes."]}}